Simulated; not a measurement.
{"formula": "La2CuTe4", "space_group": "P2_1", "property": "Bader charges", "method": {"name": "r²SCAN+rVV10, with Bader's analysis of the density", "program": "our DFT code", "known_error": "In our tests on over 100 crystals, our DFT code's and VASP's mean charges of an element differed by 0.01 e in the median, and by about 0.3 e at most, in perchlorates, where our DFT code's match a calculation with all the electrons."}, "notes": ["Sites are numbered by element in the order of the structure's list, and are given only where an element's atoms differ by 0.05 e or more.", "A Bader charge is not an oxidation state: in a salt it's usually smaller, and in an alloy it also counts how the atoms share the space.", "Our own script averages the atoms' charges, and gives any maximum of the density on a bond between two like atoms of a non-metal or metalloid to those atoms.", "Electrons between the atoms, as in an electride, count as an atom's unless the density has a maximum there.", "The values leave out spin–orbit coupling."], "caution": "The crystal's structure or ground state is in some doubt; see the notes after the results.", "values": {"mean_charges_e": {"La": 1.7, "Cu": 0.13, "Te": -0.88}, "charges_of_unlike_sites_e": {"Te1": -0.94, "Te2": -0.77, "Te3": -0.84, "Te4": -0.98}, "mean_basin_volumes_Å3": {"La": 22.7, "Cu": 15.8, "Te": 37.5}}, "structure": {"cell": {"a": 6.422, "b": 8.557, "c": 7.695, "beta": 90.29}, "sites": [["La", "2a", 0.0029, 0, 0.2288], ["La", "2a", 0.4947, 0.8814, 0.7615], ["Cu", "2a", 0.2002, 0.6555, 0.4199], ["Te", "2a", 0.0072, 0.8538, 0.6161], ["Te", "2a", 0.248, 0.6897, 0.0896], ["Te", "2a", 0.2534, 0.1917, 0.9207], ["Te", "2a", 0.4847, 0.5325, 0.6198]], "relaxed_in": "r²SCAN+rVV10", "starting_structure": "a calculated one from the Materials Project"}, "ground_state": {"method": "r²SCAN+rVV10", "program": "our DFT code", "energy_above_hull_meV_per_atom": 39, "magnetic_order": "none"}, "notes_on_the_results": {"notes": ["The remaining notes are on the crystal's structure and ground state.", "Learned potentials relaxed some other structures of this formula and put them higher, and DFT didn't calculate them, so one may still be lower."]}, "run_times": {"this_property": ["Our DFT code, r²SCAN+rVV10 single point with Bader charges (14 atoms, 210 k-points): 52 s on 16 vCPUs (AMD EPYC)."]}}